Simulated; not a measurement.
{"formula": "HoMnO3", "space_group": "P6_3cm", "property": "relaxed structure and ground state", "method": {"name": "LDA", "program": "our DFT code", "in_general": "The crystal is relaxed with density functional theory in our DFT code, a plane-wave PAW code, using LDA, the local density approximation, with spin. DFT starts from a learned potential's guess (PET-MAD or PET-OMat) where that lies near the starting structure, and from the starting structure too where the guess goes far. A few collinear magnetic orders are tried wherever a moment survives, and the relaxation keeps the starting symmetry unless such an order lowers it. All this is at 0 K, for perfectly ordered crystals, without zero-point energy, spin–orbit coupling, a Hubbard U or long-range dispersion forces.", "caveats": ["Holding 4f in the core can leave false steps in formation energy against La and Lu, which keep it in the valence. We haven't measured them in LDA. A frozen 4f shell overstates the lanthanides' contraction. In our r²SCAN tests against measured cells, insulators' volumes were typically 2% too large with Pr or Nd and 1 to 2% too small with Dy to Tm, against 0.5% too large with Y, La or Lu.", "Its PAW files were made for PBE, and in tests two programs' LDA formation energies typically differed by 0.01 eV per atom, and by 0.02 in oxides.", "Our PAW files hold the 4f electrons of Ho in the core, as those of a trivalent ion, so its 4f moments and levels are left out unless a method treats that shell by name."]}, "notes": ["Ho is calculated as trivalent, with its 4f electrons held in the core, so their moment and levels are left out. Its PAW file is pslibrary's, regenerated by Quantum ESPRESSO 7.5's atomic code with an added f projector that was set by agreement with VASP.", "Holding 4f in the core can leave false steps in formation energy against La and Lu, which keep it in the valence. We haven't measured them in LDA. A frozen 4f shell overstates the lanthanides' contraction. In our r²SCAN tests against measured cells, insulators' volumes were typically 2% too large with Pr or Nd and 1 to 2% too small with Dy to Tm, against 0.5% too large with Y, La or Lu."], "caution": "Some of these results are doubtful; see the notes after them.", "structure": {"cell": {"a": 5.942, "c": 11.304}, "sites": [["Ho", "2a", 0, 0, 0], ["Ho", "4b", "1/3", "2/3", 0.0509], ["Mn", "6c", 0.3338, 0, 0.2794], ["O", "2a", 0, 0, 0.3013], ["O", "4b", "1/3", "2/3", 0.2599], ["O", "6c", 0.3017, 0, 0.1169], ["O", "6c", 0.3633, 0, 0.4417]], "relaxed_in": "LDA", "starting_structure": "a measured one from the Crystallography Open Database", "before_relaxation": {"space_group": "P6_3cm", "cell": {"a": 6.141, "c": 11.412}, "sites": [["Ho", "2a", 0, 0, 0], ["Ho", "4b", "1/3", "2/3", 0.0425], ["Mn", "6c", 0.3224, 0, 0.2731], ["O", "2a", 0, 0, 0.2968], ["O", "4b", "1/3", "2/3", 0.2561], ["O", "6c", 0.3054, 0, 0.1131], ["O", "6c", 0.3567, 0, 0.4405]]}}, "values": {"volume_Å3_per_atom": 11.52, "density_g_per_cm3": 7.72, "formation_energy_eV_per_atom": -2.932, "band_gap_eV": 0.52, "least_direct_gap_eV": 0.56, "magnetic_order_without_4f_moments": "antiferromagnetic", "net_spin_moment_without_4f_moments_μB_per_formula_unit": 0.0, "largest_atomic_spin_moment_without_4f_moments_μB": 2.91}, "measured": ["Measured at an unlisted temperature: a = 6.141 Å and c = 11.412 Å (Muñoz et al., Chemistry of Materials 13, 1497, 2001; COD 4002323). The relaxed volume is 7.3% smaller. In the measured cell, the relaxed fractional coordinates put every atom within 0.08 Å of its measured place."], "notes_on_the_results": {"notes": ["Relaxed HoMnO₃: space group P6_3cm, 30 atoms in the primitive cell, 11.52 Å³ per atom, 7.72 g/cm³", "Neighbours: Ho1 and Ho2 have 7 O at 2.21 to 2.36 Å. Mn has 5 O at 1.84 to 2.00 Å [MnO₅ trigonal bipyramid]. O1 and O2 have 3 Mn at 1.99 to 2.00 Å and 1 Ho at 2.25 to 2.36 Å. O3 and O4 have 1 Mn at 1.84 to 1.85 Å and 3 Ho at 2.21 to 2.26 Å. The shortest Ho–Mn distance is 3.19 Å, Mn–Mn 3.43 Å and Ho–Ho 3.43 Å.", "Formation energy: −2.932 eV per atom, from hcp Ho (space group P6_3/mmc), α-Mn (space group I-43m) and O₂ molecules.", "Magnetism: undecided, since the lowest states are too close to rank with confidence. One has a net moment of 1.3 μB per formula unit, and the results here are for another, which is antiferromagnetic, with no net moment. Spins are opposed in 2/3 of the Mn–Mn pairs at 3.43 Å. The moments within atomic spheres, whose radii are about 0.4 of each atom's shortest bond and so grow with it, are Mn ±2.91 and ±2.75; O1 ±0.03; O2 ±0.03; O3 ±0.04; O4 ±0.04 μB. Ho's 4f moment is left out, since its 4f electrons are held in the core.", "This is the lowest state found from 14 collinear starts. On the structure relaxed from parallel spins, rougher runs with fewer k-points give the states these energies in meV per Mn, by the share of Mn–Mn pairs that are opposed: this order (2/3 at 3.45 Å and 28% at 5.98 Å), −123; 2/3 at 3.45 Å and 2/9 at 5.98 Å, −123; 2/3 at 3.45 Å and 2/3 at 5.98 Å, −113; 4/9 at 3.45 Å and 72% at 5.98 Å, −79; parallel, 0. With each relaxed and with the full k-points, this state lies 125 meV per Mn below parallel spins. The list leaves out further states, from −79 up. In the list, the state at 0 is a metal.", "By our own fit to the orders' energies, the Mn–Mn pairs at 3.45 Å favour opposed spins, yet this order has 1/3 of them parallel. So a non-collinear order, which this search leaves out, is likely to be lower.", "This order shifts atoms by up to 0.01 Å, which is averaged out in the structure above.", "Band gap (LDA): 0.52 eV, indirect, from L to A. The least direct gap is 0.56 eV, at A."]}, "run_times": {"this_calculation": ["The learned potential PET-OMat, first guess at the structure, which DFT may not use (30 atoms): 8 s on 4 vCPUs (AMD EPYC).", "Our DFT code, LDA single point, 6 runs (30 atoms): from 13 s (75 k-points, light settings) to 37 s (100 k-points, spin-polarised, light settings) on 4 vCPUs (AMD EPYC), summing to 2.9 min.", "Our DFT code, LDA single point, 16 runs (spin-polarised): from 15 s (30 atoms, 75 k-points, light settings) to 3.5 min (30 atoms, 192 k-points) on 16 vCPUs, summing to 24 min.", "Our DFT code, LDA relaxation, 4 runs (spin-polarised): from 1.7 min (30 atoms, 144 k-points, 7 steps) to 6.0 min (30 atoms, 75 k-points, 6 steps) on 16 vCPUs, summing to 17 min.", "Our DFT code, LDA single point with band energies, 2 runs (30 atoms, 192 k-points, spin-polarised): 2.5 min (bands at 37 k-points) and 7.3 min (bands at 208 k-points) on 16 vCPUs.", "Together these used 14 vCPU-hours."]}}